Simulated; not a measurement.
{"formula": "Ba3Zr2S7", "space_group": "Cmmm", "property": "relaxed structure and formation energy", "method": {"name": "r²SCAN+rVV10", "program": "dft", "known_error": "On layered crystals in our tests, it missed measured formation enthalpies by 0.08 eV per atom and volumes by 1.9% on average. Its competing phases and elements may have used any of our builds. Put on one zero, their energies agreed within 0.13 meV per atom in nine of ten, but about one magnetic run in fifty ended in another state."}, "notes": ["A learned potential took the relaxation's first steps, and DFT finished it. No distortion of lower symmetry was looked for, except any that an order of spins or orbitals brings, so the crystal may be unstable against one.", "The hull is built from a list of measured and predicted phases of these elements, in the same method. Most of those were relaxed by a learned potential and then loosely by DFT, which in a few left the potential's cell as it was.", "In our tests the cohesive energies of 22 transition metals missed by 0.4 eV per atom on average, and a compound carries its elements' errors in proportion.", "A label such as Ba1 counts that element's sites, in the structure's order.", "The formation energy is relative to bcc Ba, ω-Zr (lower in r²SCAN+rVV10 than its usual form) and orthorhombic S₈."], "caution": "Some of these results are doubtful; see the notes after them.", "structure": {"cell": {"a": 5.06, "b": 25.276, "c": 4.904}, "sites": [["Ba", "2a", 0, 0, 0], ["Ba", "4i", 0, 0.1823, 0], ["Zr", "4j", 0, 0.3974, 0.5], ["S", "2c", 0.5, 0, 0.5], ["S", "4i", 0, 0.4007, 0], ["S", "4j", 0, 0.0964, 0.5], ["S", "4j", 0, 0.2986, 0.5]], "relaxed_in": "r²SCAN+rVV10", "before_relaxation": {"source": "a calculated one from the Alexandria database", "space_group": "Cmmm", "cell": {"a": 5.085, "b": 25.951, "c": 4.961}, "sites": [["Ba", "2a", 0, 0, 0], ["Ba", "4i", 0, 0.1787, 0], ["Zr", "4j", 0, 0.3987, 0.5], ["S", "2c", 0.5, 0, 0.5], ["S", "4i", 0, 0.4023, 0], ["S", "4j", 0, 0.0951, 0.5], ["S", "4j", 0, 0.3019, 0.5]]}}, "values": {"formation_energy_eV_per_atom": -2.135, "energy_above_hull_meV_per_atom": 78, "cohesive_energy_eV_per_atom": 5.48, "band_gap_eV": 0.68, "gap_is_direct": false, "least_direct_gap_eV": 0.8, "density_g_per_cm3": 4.34, "volume_Å3_per_atom": 26.13, "magnetic_order": "none", "dimensions_of_bonding": 2, "is_polar": false, "nearest_neighbours_Å": {"Zr–S": 2.45, "Ba–S": 3.28}, "neighbours": {"Ba1": "12 S (4 at 3.46, 4 at 3.52 and 4 at 3.56 Å) [BaS₁₂ cuboctahedron]", "Ba2": "10 S at 3.28 to 3.83 Å", "Zr": "6 S at 2.45 to 2.59 Å [ZrS₆ octahedron, angles 86 to 94°]", "S1, S2 and S3": "2 Zr at 2.45 to 2.59 Å (173 to 180° apart) and 4 Ba at 3.28 to 3.56 Å", "S4": "1 Zr at 2.50 Å and 6 Ba (4 at 3.56 and 2 at 3.83 Å)"}, "lowest_mixture_of_other_formulas": [{"formula": "Ba2ZrS4", "space_group": "I4/mmm", "share_of_atoms": 0.583, "formation_energy_eV_per_atom": -2.249, "structure_is_from": "the Materials Project"}, {"formula": "BaZrS3", "space_group": "Pnma", "share_of_atoms": 0.417, "formation_energy_eV_per_atom": -2.162, "structure_is_from": "the Materials Project"}], "energy_above_that_mixture_meV_per_atom": 78}, "measured": ["Measured on Ba3Zr2S7 (P42/mnm): band gap 1.28 eV (single crystal, 295 K, photoluminescence peak).", "Measured on Ba3Zr2S7 (I4/mmm): volume 26.55 Å³/atom (295 K, diffraction)."], "notes_on_the_results": {"notes": ["With a gap as narrow as this crystal's, r²SCAN+rVV10 can put the wrong valley lowest, as it does in Ge.", "Through its 12 S, Ba1 shares faces with 6 Ba and 8 Zr, and corners with 12 Ba. Through its 10 S, Ba2 shares faces with 7 Ba and 4 Zr, edges with 4 Ba, and corners with 8 Ba and 2 Zr. Through its 6 S, Zr shares faces with 8 Ba, and corners with 2 Ba and 5 Zr (Zr–S–Zr 173 to 180°).", "The strongest bonds, judged by their lengths, form layers, and the shortest contact between those is S–S at 3.53 Å. The longer bonds between the layers, of which the shortest is Ba–S at 3.83 Å, would make it count as three-dimensional if all were about 0.1 Å shorter, so calling it layered says little about how firmly the layers hold.", "Another structure of this formula, a measured one (COD 2006288) in space group P4_2/mnm, lies 78 meV per atom below the crystal. That structure has a formation energy of −2.214 eV per atom and 26.6 Å³ per atom, and is listed with 48 atoms in its primitive cell. On its own mesh of k-points, that structure's gap is 1.1 eV in r²SCAN+rVV10.", "No moments survive from a start with parallel spins.", "The band gap is indirect, from a point near k = (0.5, 0.5, 0.15) to the zone-boundary point k = (0, 1, 0). The least direct gap lies at Γ. Here k is in the reciprocal axes of the conventional cell.", "At its size, the gap in r²SCAN+rVV10 is typically 20 to 40% too narrow, by our tests, and can be under half the real one."]}, "run_times": {"relaxation_and_ground_state": ["The learned potential PET-MAD, first guess at the structure, which DFT may not use (12 atoms): 21 s on 4 vCPUs (AMD EPYC).", "r²SCAN+rVV10 single point, 3 runs (12 atoms): from 16 s (30 k-points, spin-polarised) to 30 s (128 k-points) on 4 vCPUs (Intel Xeon), summing to 69 s.", "r²SCAN+rVV10 relaxation (12 atoms, 60 k-points, 6 steps): 13 s on 16 vCPUs (Intel Xeon).", "r²SCAN+rVV10 single point with band energies (12 atoms, 80 k-points, bands at 100 k-points): 9 s on 16 vCPUs (Intel Xeon).", "r²SCAN+rVV10 single point with band energies (12 atoms, 80 k-points, bands at 18 k-points): 26 s on 4 vCPUs (Intel Xeon).", "Together these used 14 vCPU-minutes."]}}